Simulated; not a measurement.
{"subject": "Segregation of Be to the coincidence interface of Mo(001) with TiN(001)", "series": ["Guests at the coincidence interface of Mo(001) with TiN(001), in which the guest changes", "Be at the interfaces of Mo (bcc), in which the other material or the faces that meet changes"], "method": "Plane-wave PAW r²SCAN, at a cutoff of 510 eV, with no spin–orbit coupling, zero-point energy or entropy. The periodic cell has 146 sites and one guest for every 0.79 nm² of the interface, 8.9 Å from its images. Its size is fixed, and its second interface, whose atoms are held, is 15.0 Å away across the Mo. The learned potential PET-MAD proposed forms at the interface from 74 starts. r²SCAN relaxed 6 of those forms, mostly the likeliest to be lowest. The perfect crystal, in a cell of 128 sites, was searched likewise. The starts had the guest both on sites and in holes, and an atom that it replaces goes to the perfect crystal. The interface has more symmetry than the whole cell, so some of the forms that were relaxed may be near copies. Only the lowest of any that match is listed. A guest beside a vacancy wasn't tried, and a large one may lie lower there. Nor was it tried on the sites of the TiN or inside that, where it may lie lower. Relaxations ran to 0.015 eV/Å, looser than the program's default, on 5 k-points with a Gaussian smearing of 0.25 eV. Each energy is a single point on 33 k-points, at a smearing of 0.15 eV, with a search for lower electronic states, extrapolated to no smearing. In those the program solves a few k-points and interpolates to the rest, which isn't its default, and the search's trials take a coarser mesh. The other cells' meshes are about as dense. The other methods are such single points on r²SCAN's lowest structures, scaled to their own volume of Mo: PBEsol (480 eV, lengths × 0.9932) and RPBE (480 eV, lengths × 1.008). Neighbours are an element's atoms up to 1.25 times as far as its nearest. A Bader charge is left out where the program warned that the basins are ill-defined. A segregation energy is a form's energy less that of the guest's lowest form in the perfect crystal, so a negative one means that the interface binds it. Whether the guest would dissolve or precipitate isn't tested.", "known_errors": "In our tests on 6 cases at interfaces, twice the area moved the lowest segregation energy by 0.04 eV on average (8% of the mean size, and at most 0.11 eV), and the change in the work of separation by 0.07 eV on average (8% of the mean size, and at most 0.18 eV). Harder searches on other potentials found a form over 0.05 eV lower, in the bulk or at the interface, in none of 20 random cases, and on the faces in 4 of 20. None of those tests had a compound wire or SiO2. ", "lab_check": "Too few measurements could be compared to pass or fail our segregation energies at interfaces. Against the only one, a loosely measured enthalpy at Al's interface with Al₂O₃, r²SCAN bound the guest too weakly, by 57% of the measured size.", "clean_interface": {"method": "r²SCAN", "surface_cells_of_wire_and_partner": [8, 9], "angle_between_their_shortest_lattice_vectors_deg": 45.0, "wire_strain_percent": 0, "partner_principal_strains_percent": [-0.7, -0.7], "wire_thickness_A": 15.0, "partner_thickness_A": 8.7, "wire_atoms_in_a_full_layer": 8, "wire_atoms_added_at_the_interface": 2, "wires_outer_layers": [{"atoms": 10, "spacing_from_the_partners_first_layer_A": 2.23}], "pairs_across_the_interface": {"Mo-N": {"shortest_A": 2.03, "within_2.7_A": {"pairs_per_nm2": 11.3, "mean_A": 2.19}}, "Mo-Ti": {"shortest_A": 2.56, "within_3.77_A": {"pairs_per_nm2": 46.6, "mean_A": 3.04}}}, "work_of_separation_J_m2": 2.38, "parted_face": "The faces keep the interface's own arrangement or number of atoms, so they aren't both perfect.", "work_of_adhesion_against_a_perfect_face_J_m2": 2.26, "work_of_parting_one_layer_within_the_wire_J_m2": 4.89, "found_by": "learned potentials' searches over translations and the number of the wire's atoms, with the lowest forms relaxed in r²SCAN. The orientation and termination were chosen, and the interface was kept sharp."}, "in_the_perfect_crystal": [{"form": "in place of Mo", "r²SCAN": {"site_without_the_guest": {"neighbours": "14 Mo at a mean 2.91 Å", "Voronoi_volume_A3": 15.6}, "guest_to_neighbours_A": {"Mo": [2.73, 2.73, 2.73, 2.73, 2.73, 2.73, 2.73, 2.73, 3.09, 3.09, 3.1, 3.1, 3.1, 3.1]}, "guest_Voronoi_volume_A3": 15.4, "largest_move_of_the_host_A": 0.06, "guest_Bader_charge_e": 0.71}}], "at_the_interface": [{"form": "in place of Mo, 1.8 Å from the plane", "r²SCAN": {"site_without_the_guest": {"neighbours": "1 Ti at a mean 2.56 Å, 9 Mo at a mean 2.73 Å and 4 N at a mean 3.54 Å", "Voronoi_volume_A3": 15.3}, "guest_to_neighbours_A": {"Mo": [2.53, 2.53, 2.53, 2.53, 2.66, 2.73, 2.74, 2.74, 2.75], "Ti": [2.6]}, "guest_Voronoi_volume_A3": 14.0, "largest_move_of_the_host_A": 0.17, "guest_Bader_charge_e": 0.46, "segregation_energy_eV": -2.11}}, {"form": "in place of Mo, 0.3 Å from the plane (the tightest site)", "r²SCAN": {"site_without_the_guest": {"neighbours": "1 N at a mean 2.04 Å and 4 Mo at a mean 2.58 Å", "Voronoi_volume_A3": 15.1}, "guest_off_that_site_A": 0.64, "guest_to_neighbours_A": {"N": [1.64]}, "guest_Voronoi_volume_A3": 10.8, "largest_move_of_the_host_A": 0.99, "guest_Bader_charge_e": 0.99, "segregation_energy_eV": -1.56}}, {"form": "interstitial, 2.0 Å from the plane", "r²SCAN": {"nearest_site_of_the_clean_cell_A": 1.3, "guest_to_neighbours_A": {"Mo": [2.24, 2.3, 2.3, 2.48, 2.48, 2.62, 2.62, 2.63, 2.7]}, "guest_Voronoi_volume_A3": 11.9, "largest_move_of_the_host_A": 0.96, "guest_Bader_charge_e": 1.25, "segregation_energy_eV": -0.59}}, {"form": "interstitial, 2.0 Å from the plane", "r²SCAN": {"nearest_site_of_the_clean_cell_A": 1.32, "guest_to_neighbours_A": {"Mo": [2.24, 2.3, 2.3, 2.48, 2.49, 2.62, 2.62, 2.62, 2.7]}, "guest_Voronoi_volume_A3": 11.9, "largest_move_of_the_host_A": 0.94, "guest_Bader_charge_e": 1.25, "segregation_energy_eV": -0.53}}], "lowest_form": {"segregation_energy_eV": {"r²SCAN": -2.11, "PBEsol": -1.96, "RPBE": -1.9}, "agreement": "The methods agree on the sign. In r²SCAN, PBEsol and RPBE the interface binds the guest. They span 0.21 eV, or 10% of the largest."}, "cohesion": {"method": "The cell is parted between its two materials by 13 Å of vacuum, with a dipole correction, and relaxed. The change in the work of separation is the guest's energy on the faces less that in its lowest form at the interface (Rice and Wang's measure), so a positive one strengthens it and a negative one embrittles it. This is ideal brittle parting, with no plasticity, and it matters only as far as the guest gathers there. r²SCAN relaxed 4 of the potential's forms on the faces. Some places that would also draw an added Mo atom out of the perfect crystal aren't counted for an added guest. The two materials stay joined at the cell's second interface.", "lab_check": "This sort missed its lab check, of the sign of a guest's effect on adhesion. With the guest in the lowest form that counted on either face, r²SCAN (in some cases r²SCAN+rVV10) had the right sign in 12 of 13 cases where it lowers a measured adhesion, and in 6 of 11 where it raises one (3 of 11 before we found values on oxides' faces unsound, and stopped counting them). With the guest kept on the wire's face those were 9 of 13 and 9 of 11. Most of the measurements are loose, and a bare face can be far more reactive than a real one.", "with_the_guest_on_the_face_of_the_wire": {"form": "in place of Mo, 0.3 Å beneath the outermost plane of the face of Mo, though open to the vacuum", "r²SCAN": {"site_without_the_guest": {"neighbours": "5 Mo at a mean 2.62 Å"}, "guest_off_that_site_A": 0.35, "guest_to_neighbours_A": {"Mo": [2.42, 2.42, 2.47, 2.47, 2.54, 2.95]}, "largest_move_of_the_host_A": 0.16, "guest_Bader_charge_e": 1.04, "change_in_work_function_eV": 0.27, "segregation_energy_eV": -1.55}, "change_in_work_of_separation_eV_per_guest": {"r²SCAN": 0.55, "PBEsol": 0.5, "RPBE": 0.59}, "at_this_coverage": {"r²SCAN": {"J_m2": 0.11, "percent_of_the_clean_work": 4.7}}, "agreement": "The methods agree on the sign. In r²SCAN, PBEsol and RPBE it raises the work of separation of the interface. They span 0.09 eV, or 15% of the largest."}, "with_the_guest_on_the_face_of_the_other_material": {"form": "added, 1.5 Å beyond the outermost plane of the face of TiN", "r²SCAN": {"guest_to_neighbours_A": {"N": [1.55]}, "largest_move_of_the_host_A": 0.11, "guest_Bader_charge_e": 0.66, "change_in_work_function_eV": 1.2, "segregation_energy_eV": 1.16}, "change_in_work_of_separation_eV_per_guest": {"r²SCAN": 3.27, "PBEsol": 3.29, "RPBE": 3.23}, "at_this_coverage": {"r²SCAN": {"J_m2": 0.66, "percent_of_the_clean_work": 27.7}}, "agreement": "The methods agree on the sign. In r²SCAN, PBEsol and RPBE it raises the work of this parting, which isn't the easiest. They span 0.06 eV, or 2% of the largest."}}, "structure": {"about": "The lowest form at the interface, relaxed in r²SCAN, in Å, from the guest outwards. The interface is normal to z.", "cell": [[6.301, 6.301, 0.0], [-6.301, 6.301, 0.0], [-0.391, -0.391, 23.641]], "atoms": "Be 0.00 0.00 0.00; Mo -1.62 -1.62 -1.08; Mo -1.62 1.62 -1.08; Mo 1.62 1.62 -1.08; Mo 1.62 -1.62 -1.08; Ti 0.00 0.00 2.60; Mo 0.00 0.00 -2.66; Mo 2.64 0.00 0.72; Mo 0.00 2.64 0.72; Mo 0.01 -2.65 0.72; Mo -2.65 0.00 0.71; N -2.11 0.00 2.83; N 0.00 -2.10 2.84; N 2.10 0.00 2.85; N 0.00 2.11 2.85; Mo 3.11 0.00 -2.68; Mo 0.00 3.11 -2.68; Mo -3.11 0.00 -2.68; Mo 0.00 -3.11 -2.68; Ti -2.05 -2.05 3.02; Ti 2.05 2.05 3.03; Ti 2.05 -2.05 3.03; Ti -2.06 2.06 3.03; Mo 2.24 -4.06 1.01; Mo 4.07 -2.23 1.02; Mo -4.07 -2.24 1.01; Mo -2.24 -4.07 1.01; Mo 1.57 1.58 -4.26; Mo -1.58 1.58 -4.26; Mo 1.58 -1.58 -4.26; Mo -1.58 -1.58 -4.27; N 0.00 0.00 5.03; Mo 3.15 3.15 -2.64; Mo -3.15 3.15 -2.65; Ti 4.25 0.00 3.00; Ti 0.00 4.25 2.99; Ti 0.00 -4.25 3.00; Ti -4.25 0.00 3.00; Mo -1.45 4.85 -1.21; Mo 1.45 4.85 -1.22; Mo 1.45 -4.85 -1.22; Mo 4.85 1.45 -1.22; Ti -2.07 0.00 5.06; Ti 0.00 -2.07 5.06; Ti 0.00 2.08 5.08; Ti 2.08 0.00 5.08; N -2.10 -4.20 3.04; N -4.20 -2.10 3.04; N 2.10 -4.20 3.05; N 4.20 -2.10 3.05; Mo 0.00 0.00 -5.81; N -2.10 -2.10 5.06; N 2.10 -2.10 5.09; N -2.10 2.10 5.09; N 2.10 2.10 5.09; Mo -6.30 0.00 0.59; Mo 4.71 -1.59 -4.27; Mo 4.71 1.58 -4.28; Mo 1.58 4.72 -4.28; Mo 1.58 -4.72 -4.28; N 0.00 -4.19 5.09; N -4.19 0.00 5.09; N 4.19 0.00 5.11; N 0.00 4.19 5.11; Mo 3.14 0.00 -5.82; Mo 0.00 3.14 -5.82; Mo -3.14 0.00 -5.83; Mo 0.00 -3.14 -5.83; Mo 6.30 0.00 -2.77; Ti -2.10 -4.20 5.07; Ti -4.21 -2.10 5.07; Ti 2.10 -4.20 5.09; Ti 4.20 -2.10 5.09; N 0.00 -6.30 2.91; Ti -0.01 -0.01 7.23; Mo 3.15 3.15 -5.82; Mo 3.15 -3.15 -5.82; N -2.10 0.01 7.20; N 0.01 -2.10 7.20; N 2.10 0.00 7.20; N 0.00 2.10 7.20; Mo 1.57 1.57 -7.43; Mo -1.58 1.57 -7.44; Mo 1.57 -1.58 -7.44; Mo -1.58 -1.57 -7.46; Ti -2.11 -2.11 7.21; Ti 2.12 2.12 7.20; Ti 2.12 -2.10 7.22; Ti -2.10 2.13 7.22; Ti 0.00 -6.30 5.15; Ti -0.02 -4.18 7.22; Ti -4.18 -0.02 7.22; Ti 4.20 -0.02 7.27; Ti -0.02 4.20 7.27; Mo 6.30 0.00 -5.84; N 2.10 -4.20 7.21; N -2.10 -4.21 7.23; N -4.21 -2.10 7.23; N 4.20 -2.10 7.25; Mo 4.72 -1.58 -7.39; Mo 4.72 1.58 -7.43; Mo 1.58 4.72 -7.43; Mo 1.58 -4.73 -7.44; Mo -0.01 -0.01 -8.99; N -0.02 -0.01 9.38; Ti 2.04 0.05 9.28; Mo 3.13 0.01 -8.97; Ti 0.05 2.04 9.28; Mo 0.01 3.13 -8.97; Mo -3.14 0.00 -8.99; Ti 0.02 -2.09 9.29; Mo 0.00 -3.14 -8.99; Ti -2.09 0.02 9.29; N 0.00 -6.30 7.22; N -2.09 -2.09 9.18; N 2.13 2.13 9.37; N 2.12 -2.12 9.39; N -2.12 2.12 9.39; Mo 3.14 -3.16 -8.98; Mo 3.16 3.16 -8.98; N -0.01 -4.16 9.38; N -4.17 -0.01 9.38; N 4.19 -0.03 9.49; N -0.03 4.19 9.49; Ti 2.06 -4.24 9.28; Ti 4.21 -2.09 9.38; Ti -4.25 -2.09 9.38; Ti -2.09 -4.25 9.38; Mo 1.57 1.57 -10.61; Mo -1.57 1.56 -10.62; Mo 1.56 -1.57 -10.62; Mo -1.58 -1.58 -10.66; Mo 6.31 0.01 -8.97; Ti 0.07 -6.23 9.25; Mo -0.34 -0.33 11.54; Mo 4.72 -1.58 -10.43; Mo 4.73 1.60 -10.58; Mo 1.60 4.73 -10.58; Mo 1.57 -4.73 -10.62; Mo 2.99 -0.50 11.58; Mo -0.50 2.99 11.58; Mo -0.35 -3.65 11.53; Mo -3.65 -0.35 11.53; Mo 2.66 2.66 11.52; Mo 2.92 -3.38 11.54; Mo 5.73 -0.57 11.61"}, "run_times": ["relaxations with the learned potential PET-MAD, which propose the guest's sites, 4 runs (128 to 146 atoms): 107 to 435 s each on 16 vCPUs (AMD EPYC, Intel Xeon).", "r²SCAN relaxation, 16 runs (128 to 147 atoms): 151 to 1,593 s each on 8 vCPUs (AMD EPYC, Intel Xeon).", "r²SCAN single point, with a search for lower electronic states, in the DFT code, 3 runs (128 to 146 atoms): 35 to 78 s each on one H200.", "r²SCAN single point, with a search for lower electronic states, in the DFT code (128 atoms): 775 s on 16 vCPUs (Intel Xeon).", "PBEsol stresses of the perfect crystal, for its lattice, in the DFT code (1 atoms): 5 s on 16 vCPUs (AMD EPYC).", "PBEsol single point, with a search for lower electronic states, in the DFT code, 2 runs (128 atoms): 269 to 280 s each on 16 vCPUs (AMD EPYC).", "RPBE stresses of the perfect crystal, for its lattice, in the DFT code (1 atoms): 4 s on 16 vCPUs (AMD EPYC).", "RPBE single point, with a search for lower electronic states, in the DFT code, 2 runs (128 atoms): 164 to 197 s each on 16 vCPUs (AMD EPYC).", "r²SCAN single point, with a search for lower electronic states, in the DFT code, 9 runs (146 to 147 atoms): 47 to 97 s each on one H100.", "PBEsol single point, with a search for lower electronic states, in the DFT code, 6 runs (146 to 147 atoms): 28 to 41 s each on one H100.", "RPBE single point, with a search for lower electronic states, in the DFT code, 4 runs (146 to 147 atoms): 25 to 52 s each on one H100.", "RPBE single point, with a search for lower electronic states, in the DFT code, 2 runs (146 atoms): 24 to 34 s each on one H200.", "r²SCAN relaxation (146 atoms): 21 s on one H200.", "r²SCAN relaxation, 5 runs (146 to 147 atoms): 20 to 27 s each on one H100."]}